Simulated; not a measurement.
{"formula": "Cs2NiPu3O12", "space_group": "R-3m", "property": "phonon spectrum", "method": {"name": "harmonic phonons by finite displacements in r²SCAN", "program": "The DFT code for the forces and phonopy 4.13 for the interpolation, with our own scripts for the force constants and sums"}, "notes": ["The force constants are from frozen waves at 6 distinct wavevectors, on a superlattice that is at least 14 Å across.", "Its magnetic state has less symmetry than its space group, as has any distortion that comes with it, which can split modes, and where it makes two kinds of one named point, the softer is listed.", "The LO–TO splitting is from Born charges and ε∞ found by perturbation theory with PBEsol+U, on the crystal as relaxed in PBEsol+U, with a U of 6.2 eV on Ni and 4 eV on Pu, so the longitudinal modes and the highest frequency are less sure than the rest.", "The optical frequencies at Γ are without the shift of the longitudinal modes.", "The zone's boundary is listed only where a wave doubles the cell.", "The dispersion's lines are in the reciprocal axes of the conventional cell, and run from Γ up to the wave that doubles the primitive cell. A point with * is interpolated, which is least sure for the lowest branches, and can make a real mode imaginary. At ζ = 0 the longitudinal modes have their shift for that direction. The moments make some equivalent directions unlike. Each line is only one of those, and its indices don't say which.", "A negative frequency is an imaginary one.", "Wavevectors q are in the reciprocal axes of the conventional cell.", "The vibrations are calculated without spin–orbit coupling, which can shift them with such heavy atoms.", "We haven't tested the vibrations of any compound of Np, Pu, Am or Cm against measurement.", "The remaining notes are on the crystal's structure and ground state.", "A partly filled 5f shell has several states in r²SCAN, and a calculation can end in one that is up to 0.1 eV per atom above the lowest, with another gap and another ranking of the magnetic orders.", "r²SCAN puts the filled 5f levels of plutonium too high and the empty ones too low, so the real gap may be much wider than r²SCAN's, as it was by 1.5 to 2 eV in our tests of three dioxides.", "With spin–orbit coupling a gap in r²SCAN is usually too narrow, so it needn't be nearer the real one than the gap without.", "r²SCAN can choose the wrong magnetic order, or give one to a crystal that really has none."], "caution": "Some of these results are doubtful; see the notes after them.", "values": {"has_imaginary_modes": null, "most_imaginary_frequency_cm-1": null, "most_imaginary_at": null, "highest_frequency_cm-1": null, "optical_frequencies_at_gamma_cm-1": null, "highest_longitudinal_frequency_at_gamma_cm-1": null, "frequencies_at_zone_boundary_cm-1": null, "dispersion_cm-1": null, "density_of_states": null, "mean_frequency_cm-1": null, "zero_point_energy_meV_per_atom": null, "vibrational_entropy_J_per_K_mol_atoms": null, "isochoric_heat_capacity_J_per_K_mol_atoms": null}, "structure": {"cell": {"a": 7.805, "c": 17.255}, "sites": [["Cs", "6c", 0, 0, 0.3744], ["Ni", "3a", 0, 0, 0], ["Pu", "9d", 0.5, 0, 0.5], ["O", "18h", 0.1229, 0.8771, 0.9355], ["O", "18h", 0.1294, 0.8706, 0.1955]], "relaxed_in": "r²SCAN", "starting_structure": "a calculated one from the Alexandria database"}, "ground_state": {"method": "r²SCAN", "program": "dft", "energy_above_hull_meV_per_atom": 42, "magnetic_order": "ferromagnetic"}, "notes_on_the_results": {"notes": ["Harmonic force constants are symmetric, but those from this crystal's frozen waves depart from that by up to 0.41 eV/Å², where under 0.01 is usual. So the waves' forces are unsound, perhaps because the electrons didn't keep one state as the atoms moved, and they don't show whether the crystal would distort. None of the spectrum's numbers counts as a value.", "There are imaginary modes at 6 of the 6 wavevectors that were calculated. The lowest calculated mode is 595i cm⁻¹ at Γ. It has 100% of its kinetic energy on O. O moves furthest.", "The sums over the modes don't count as values, since they need every mode to be real. With every imaginary mode, which is 2.2% of all, taken as a real one of the same size, the sums over the zone give a mean frequency of 292 cm⁻¹, a zero-point energy of 54.3 meV per atom, and at 298 K an entropy of 26.9 and a heat capacity of 20.4 J/(K·mol of atoms). The lowest gap in the spectrum runs from 608 to 656 cm⁻¹.", "In a magnet with a gap, an imaginary mode of over half the spectrum's highest frequency may mean that the electrons' calculated state is itself unstable, or nearly so, to another order of charges or orbitals. Its size may then be far off, and it needn't show that the real crystal distorts.", "The forces are those of its calculated ferromagnetic order at 0 K.", "The remaining notes are on the crystal's structure and ground state.", "The ground state's moments on plutonium are the spins alone, without the orbital moments that spin–orbit coupling brings. The real moments on plutonium, and their order, may be quite different, or they may vanish.", "A distortion to a lower symmetry strains the crystal by up to 1.1% and shifts atoms by up to 0.07 Å, which is averaged out in the structure that is given."], "on_the_method": {"known_error": "This calculation's forces are unsound, so the errors that the method had in our tests don't apply to it."}}, "run_times": {"this_property": ["r²SCAN single point, 54 runs (spin-polarised): from 89 s to 30 min (both of those: 18 atoms, 192 k-points) on 16 vCPUs, summing to 14 h.", "r²SCAN single point, 93 runs (36 atoms, 96 k-points, spin-polarised): 11 to 34 min each on 32 vCPUs (Intel Xeon), summing to 33 h.", "r²SCAN single point, with its SCF unconverged, 18 runs (36 atoms, 96 k-points, spin-polarised): 30 to 82 min each on 16 vCPUs (Intel Xeon), summing to 13 h.", "PBEsol+U single point, 4 runs (spin-polarised): from 33 s (18 atoms, 5×5×5 k-mesh) to 2.4 min (36 atoms, 75 k-points) on 16 vCPUs (Intel Xeon), summing to 5.3 min.", "PBEsol+U search for the lowest filling of the orbitals (36 atoms, 4 k-points, spin-polarised, light settings): 13 min on 4 vCPUs (Intel Xeon).", "PBEsol+U relaxation (36 atoms, 24 k-points, spin-polarised, 7 steps): 6.5 min on 16 vCPUs (Intel Xeon).", "PBEsol+U single point with band energies, 2 runs (18 atoms, 5×5×5 k-mesh, spin-polarised): 73 s (bands at 37 k-points) and 2.5 min (bands at 93 k-points) on 16 vCPUs (Intel Xeon).", "PBEsol+U DFPT permittivity and Born charges with their ground state (18 atoms, 75 k-points, 6×6×6 k-mesh for the field's response in a reduced basis, spin-polarised): 6.5 min on 16 vCPUs (Intel Xeon).", "phonopy, phonon spectrum and thermal properties from given force constants (18 atoms): 7 s on 4 vCPUs (AMD EPYC).", "phonopy, phonon density of states from given force constants (18 atoms): 4 s on 4 vCPUs (AMD EPYC).", "phonopy, phonon dispersion from given force constants (18 atoms): 2 s on 4 vCPUs (AMD EPYC).", "Together these used 1496 vCPU-hours."]}}